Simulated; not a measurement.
{"formula": "FeInF6", "space_group": "P-31c", "property": "electronic permittivity and Born charges", "method": {"name": "HSE06 perturbation theory, with the ions held, on the structure from r²SCAN+U (U = 2.5 eV on Fe), in its magnetic order", "program": "dft", "known_error": "In our tests of HSE06 on 15 magnetic insulators, beside four in which it gave no value or didn't finish, the electronic permittivity was typically 6% from the measured one, and no crystal's mean error was much over 10%, except in two compounds of Eu, whose values were 20 and 51% too high."}, "notes": ["The indices and the reflectance, at normal incidence, hold well below the gap and above the vibrations, and the polarisability is by Clausius and Mossotti's relation. A single permittivity is a mean over directions, and the single index and the reflectance follow from the mean electronic permittivity. The principal indices are listed lowest first, and the birefringence is their spread.", "Tensors have x along a and y in the plane of a and b, and a Born tensor is that of the atom at its site's listed position, with a row for each direction of the field.", "The structure's stability wasn't tested in HSE06.", "The remaining notes are on the crystal's structure and ground state.", "In our tests on five chlorides and bromides, the gap in r²SCAN with a U was up to 1.5 eV too narrow. We have tested no fluoride, whose gap may be several eV too narrow.", "r²SCAN+U can choose the wrong magnetic order, or give one to a crystal that really has none."], "structure": {"cell": {"a": 5.055, "c": 9.48}, "sites": [["Fe", "2c", "1/3", "2/3", 0.25], ["In", "2b", 0, 0, 0], ["F", "12i", 0.0331, 0.3484, 0.1292]], "relaxed_in": "r²SCAN+U (U = 2.5 eV on Fe)", "starting_structure": "a calculated one from the Alexandria database"}, "values": {"electronic_permittivity": 2.38, "refractive_index": 1.54, "principal_refractive_indices": [1.532, 1.532, 1.563], "birefringence": 0.032, "reflectance_below_the_gap": 0.046, "electronic_polarisability_Å3_per_formula_unit": 7.89, "electronic_permittivity_tensor": [[2.35, 0, 0], [0, 2.35, 0], [0, 0, 2.44]], "born_charges_e": [{"site": "Fe", "mean": 3.54, "tensor": [[3.45, 0, 0], [0, 3.45, 0], [0, 0, 3.73]]}, {"site": "In", "mean": 3.47, "tensor": [[3.37, 0.36, 0], [-0.36, 3.37, 0], [0, 0, 3.67]]}, {"site": "F", "mean": -1.17, "tensor": [[-0.76, -0.08, -0.07], [-0.05, -1.52, -0.66], [-0.07, -0.65, -1.23]]}]}, "ground_state": {"method": "r²SCAN+U", "program": "dft", "energy_above_hull_meV_per_atom": 13, "magnetic_order": "antiferromagnetic"}, "run_times": {"this_property": ["HSE06 single point (16 atoms, 18 k-points, spin-polarised): 26 s on 16 vCPUs (Intel Xeon).", "HSE06 DFPT permittivity and Born charges with their ground state (16 atoms, 18 k-points, further k-points of its own for the field's response, spin-polarised): 3.8 min on 16 vCPUs (Intel Xeon).", "Together these used 68 vCPU-minutes."]}}